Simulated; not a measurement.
{"formula": "Ca2MgMnSe4", "space_group": "P2/m", "property": "Bader charges", "method": {"name": "r²SCAN, with Bader's analysis of the density", "program": "our DFT code", "known_error": "In our tests on over 100 crystals, our DFT code's and VASP's mean charges of an element differed by 0.01 e in the median, and by about 0.3 e at most, in perchlorates, where our DFT code's match a calculation with all the electrons."}, "notes": ["Sites are numbered by element in the order of the structure's list, and are given only where an element's atoms differ by 0.05 e or more.", "A Bader charge is not an oxidation state: in a salt it's usually smaller, and in an alloy it also counts how the atoms share the space.", "Our own script averages the atoms' charges, and gives any maximum of the density on a bond between two like atoms of a non-metal or metalloid to those atoms.", "The remaining notes are on the crystal's structure and ground state.", "r²SCAN can choose the wrong magnetic order, or give one to a crystal that really has none."], "caution": "The crystal's structure or ground state is in some doubt; see the notes after the results.", "values": {"mean_charges_e": {"Ca": 1.49, "Mg": 1.69, "Mn": 1.22, "Se": -1.47}, "charges_of_unlike_sites_e": {"Se1": -1.51, "Se2": -1.43}, "mean_basin_volumes_Å3": {"Ca": 13.5, "Mg": 6.3, "Mn": 13.0, "Se": 34.6}}, "structure": {"cell": {"a": 6.968, "b": 4.032, "c": 6.986, "beta": 109.55}, "sites": [["Ca", "1a", 0, 0, 0], ["Ca", "1f", 0, 0.5, 0.5], ["Mg", "1e", 0.5, 0.5, 0], ["Mn", "1g", 0.5, 0, 0.5], ["Se", "2m", 0.2706, 0, 0.7565], ["Se", "2n", 0.2716, 0.5, 0.2579]], "relaxed_in": "r²SCAN", "starting_structure": "a calculated one from the Alexandria database"}, "ground_state": {"method": "r²SCAN", "program": "our DFT code", "energy_above_hull_meV_per_atom": 43, "magnetic_order": "antiferromagnetic"}, "notes_on_the_results": {"notes": ["The remaining notes are on the crystal's structure and ground state.", "Without a U, the gap in r²SCAN of a compound with moments on an open d shell can be several times too narrow."]}, "run_times": {"this_property": ["Our DFT code, r²SCAN single point with Bader charges (16 atoms, 120 k-points, spin-polarised): 26 s on 16 vCPUs (AMD EPYC)."]}}